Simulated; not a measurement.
{"formula": "LaY2Ag2Al7", "space_group": "R-3m", "property": "Bader charges", "method": {"name": "r²SCAN, with Bader's analysis of the density", "program": "our DFT code", "known_error": "In our tests on over 100 crystals, our DFT code's and VASP's mean charges of an element differed by 0.01 e in the median, and by about 0.3 e at most, in perchlorates, where our DFT code's match a calculation with all the electrons."}, "notes": ["Sites are numbered by element in the order of the structure's list, and are given only where an element's atoms differ by 0.05 e or more.", "A Bader charge is not an oxidation state: in a salt it's usually smaller, and in an alloy it also counts how the atoms share the space.", "Our own script averages the atoms' charges, and gives any maximum of the density on a bond between two like atoms of a non-metal or metalloid to those atoms.", "Electrons between the atoms, as in an electride, count as an atom's unless the density has a maximum there."], "structure": {"cell": {"a": 5.596, "c": 26.465}, "sites": [["La", "3a", 0, 0, 0], ["Y", "6c", 0, 0, 0.1422], ["Ag", "6c", 0, 0, 0.3358], ["Al", "3b", 0, 0, 0.5], ["Al", "18h", 0.1628, 0.8372, 0.2492]], "relaxed_in": "r²SCAN", "starting_structure": "a calculated one from the Open Quantum Materials Database"}, "values": {"mean_charges_e": {"La": 1.41, "Y": 1.42, "Ag": -1.3, "Al": -0.24}, "charges_of_unlike_sites_e": {"Al1": -0.34, "Al2": -0.22}, "mean_basin_volumes_Å3": {"La": 22.8, "Y": 17.0, "Ag": 23.8, "Al": 19.3}}, "ground_state": {"method": "r²SCAN", "program": "our DFT code", "energy_above_hull_meV_per_atom": 0, "magnetic_order": "none"}, "run_times": {"this_property": ["Our DFT code, r²SCAN single point with Bader charges (12 atoms, 392 k-points): 29 s on 4 vCPUs (AMD EPYC)."]}}